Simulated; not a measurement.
{"series": "Wet etching by water, with 6 further water molecules: Si–H, with H or SiH₃ on the centre", "what_changes": "the number of SiH₃ groups on the centre", "about": "These values are gathered from the members' own records, and the series may have further members that aren't given here. A pair of members is compared in the methods that have both. The methods disagree on it if two put it in opposite orders, each by more than any stated margin, and it's otherwise too close to tell if one is within that margin. Signs are counted likewise. A percentage is null where the mean size is within the margin. Agreement between methods doesn't show that they're right.", "quantities": [{"quantity": "the free-energy barrier at 25 °C, in kJ/mol, as the largest rise from the separate reactants, their complex or an intermediate", "methods_and_checks": ["Each cluster is a free molecule, whose name gives the bond that breaks after a dash, or as atoms 1 and 2 of its SMILES, and one step's rate isn't a film's etch rate. The functionals' values are def2-TZVPD single points by PySCF 2.15.1, in SMD water unless another continuum is named, on B3LYP-D4's structures, which a learned potential proposed, and with B3LYP-D4's vibrations. Any CCSD(T) is Psi4 1.11's DLPNO, with MP2's correction to the basis limit and ωB97M-V's solvation. The separate reactants are the cluster alone, and the etchant with its waters, each at 1 mol/L but for water, which is pure. Every method's barrier is along the path whose top is the lowest found by ωB97M-V, though it may start from a minimum beside that path, and every method's highest free energy is on that same path, which needn't be the lowest by the other methods. These calculations missed their check against measurements. ωB97M-V's barriers are 13 kJ/mol (17%) off on average for molecules in water, and order 49 of 53 clearly different pairs rightly, but its differences are about as far off as the measured ones are large. Against films' etch rates it's 27 kJ/mol (30%) off for Si, Ge and their compounds, and 44 (54%) too low for metals' oxides. It orders only 24 of 35 clear pairs of films rightly, and wrongly makes nitride faster than silica in dilute HF, and Ge slower than Si in H₂O₂."], "members": [{"member": "SiH(SiH₃)₂–H", "note": "Associative.", "ωB97M-V": 115.8, "PBE0-D3(BJ)": 99.5, "r²SCAN-D4": 94.5, "LC-ωPBE-D3(BJ)": 109.6, "ωB97M-V in C-PCM": 121.0}, {"member": "Si(SiH₃)₃–H", "note": "Direct.", "ωB97M-V": 141.6, "PBE0-D3(BJ)": 134.0, "r²SCAN-D4": 127.9, "LC-ωPBE-D3(BJ)": 138.5, "ωB97M-V in C-PCM": 155.6}], "agreement": {"margin": 4.0, "all methods": {"on_each_member's_sign": {"agree": 2, "disagree": 0}, "on_each_pair's_order": {"agree": 1, "disagree": 0}}, "PBE0-D3(BJ) against ωB97M-V": {"on_each_member's_sign": {"agree": 2, "disagree": 0}, "on_each_pair's_order": {"agree": 1, "disagree": 0}, "mean_difference": -11.9, "mean_absolute_difference_as_percent_of_the_mean_size": 9.3, "mean_absolute_difference_in_changes_between_members_as_percent_of_their_mean_size": 33.7}, "r²SCAN-D4 against ωB97M-V": {"on_each_member's_sign": {"agree": 2, "disagree": 0}, "on_each_pair's_order": {"agree": 1, "disagree": 0}, "mean_difference": -17.5, "mean_absolute_difference_as_percent_of_the_mean_size": 13.6, "mean_absolute_difference_in_changes_between_members_as_percent_of_their_mean_size": 29.5}, "LC-ωPBE-D3(BJ) against ωB97M-V": {"on_each_member's_sign": {"agree": 2, "disagree": 0}, "on_each_pair's_order": {"agree": 1, "disagree": 0}, "mean_difference": -4.65, "mean_absolute_difference_as_percent_of_the_mean_size": 3.6, "mean_absolute_difference_in_changes_between_members_as_percent_of_their_mean_size": 12.0}, "ωB97M-V in C-PCM against ωB97M-V": {"on_each_member's_sign": {"agree": 2, "disagree": 0}, "on_each_pair's_order": {"agree": 1, "disagree": 0}, "mean_difference": 9.6, "mean_absolute_difference_as_percent_of_the_mean_size": 7.5, "mean_absolute_difference_in_changes_between_members_as_percent_of_their_mean_size": 34.1}}}, {"quantity": "the path's highest free energy above the separate reactants at 25 °C, in kJ/mol", "methods_and_checks": ["Each cluster is a free molecule, whose name gives the bond that breaks after a dash, or as atoms 1 and 2 of its SMILES, and one step's rate isn't a film's etch rate. The functionals' values are def2-TZVPD single points by PySCF 2.15.1, in SMD water unless another continuum is named, on B3LYP-D4's structures, which a learned potential proposed, and with B3LYP-D4's vibrations. Any CCSD(T) is Psi4 1.11's DLPNO, with MP2's correction to the basis limit and ωB97M-V's solvation. The separate reactants are the cluster alone, and the etchant with its waters, each at 1 mol/L but for water, which is pure. Every method's barrier is along the path whose top is the lowest found by ωB97M-V, though it may start from a minimum beside that path, and every method's highest free energy is on that same path, which needn't be the lowest by the other methods. These calculations missed their check against measurements. ωB97M-V's barriers are 13 kJ/mol (17%) off on average for molecules in water, and order 49 of 53 clearly different pairs rightly, but its differences are about as far off as the measured ones are large. Against films' etch rates it's 27 kJ/mol (30%) off for Si, Ge and their compounds, and 44 (54%) too low for metals' oxides. It orders only 24 of 35 clear pairs of films rightly, and wrongly makes nitride faster than silica in dilute HF, and Ge slower than Si in H₂O₂."], "members": [{"member": "SiH(SiH₃)₂–H", "ωB97M-V": 115.8, "PBE0-D3(BJ)": 99.5, "r²SCAN-D4": 94.5, "LC-ωPBE-D3(BJ)": 109.6, "ωB97M-V in C-PCM": 121.0}, {"member": "Si(SiH₃)₃–H", "ωB97M-V": 141.6, "PBE0-D3(BJ)": 134.0, "r²SCAN-D4": 127.9, "LC-ωPBE-D3(BJ)": 138.5, "ωB97M-V in C-PCM": 155.6}], "agreement": {"margin": 4.0, "all methods": {"on_each_member's_sign": {"agree": 2, "disagree": 0}, "on_each_pair's_order": {"agree": 1, "disagree": 0}}, "PBE0-D3(BJ) against ωB97M-V": {"on_each_member's_sign": {"agree": 2, "disagree": 0}, "on_each_pair's_order": {"agree": 1, "disagree": 0}, "mean_difference": -11.9, "mean_absolute_difference_as_percent_of_the_mean_size": 9.3, "mean_absolute_difference_in_changes_between_members_as_percent_of_their_mean_size": 33.7}, "r²SCAN-D4 against ωB97M-V": {"on_each_member's_sign": {"agree": 2, "disagree": 0}, "on_each_pair's_order": {"agree": 1, "disagree": 0}, "mean_difference": -17.5, "mean_absolute_difference_as_percent_of_the_mean_size": 13.6, "mean_absolute_difference_in_changes_between_members_as_percent_of_their_mean_size": 29.5}, "LC-ωPBE-D3(BJ) against ωB97M-V": {"on_each_member's_sign": {"agree": 2, "disagree": 0}, "on_each_pair's_order": {"agree": 1, "disagree": 0}, "mean_difference": -4.65, "mean_absolute_difference_as_percent_of_the_mean_size": 3.6, "mean_absolute_difference_in_changes_between_members_as_percent_of_their_mean_size": 12.0}, "ωB97M-V in C-PCM against ωB97M-V": {"on_each_member's_sign": {"agree": 2, "disagree": 0}, "on_each_pair's_order": {"agree": 1, "disagree": 0}, "mean_difference": 9.6, "mean_absolute_difference_as_percent_of_the_mean_size": 7.5, "mean_absolute_difference_in_changes_between_members_as_percent_of_their_mean_size": 34.1}}}, {"quantity": "the free energy of the whole reaction with the neutral reagent, between separate molecules with no explicit water at 25 °C, in kJ/mol", "methods_and_checks": ["Each cluster is a free molecule, whose name gives the bond that breaks after a dash, or as atoms 1 and 2 of its SMILES, and one step's rate isn't a film's etch rate. The functionals' values are def2-TZVPD single points by PySCF 2.15.1, in SMD water unless another continuum is named, on B3LYP-D4's structures, which a learned potential proposed, and with B3LYP-D4's vibrations. Any CCSD(T) is Psi4 1.11's DLPNO, with MP2's correction to the basis limit and ωB97M-V's solvation. The separate reactants are the cluster alone, and the etchant with its waters, each at 1 mol/L but for water, which is pure.", "Against eight measured equilibria, ωB97M-V's net reactions are 28 kJ/mol (109%) too favourable for the four in which HF replaces a borate's OH, and 6 (47%) off on average for the rest."], "members": [{"member": "SiH(SiH₃)₂–H", "ωB97M-V": -41.3, "PBE0-D3(BJ)": -34.7, "r²SCAN-D4": -45.9, "LC-ωPBE-D3(BJ)": -37.4, "CCSD(T)": -39.3, "ωB97M-V in C-PCM": -48.6}, {"member": "Si(SiH₃)₃–H", "ωB97M-V": -34.3, "PBE0-D3(BJ)": -27.4, "r²SCAN-D4": -38.5, "LC-ωPBE-D3(BJ)": -30.3, "CCSD(T)": -31.4, "ωB97M-V in C-PCM": -41.6}], "agreement": {"margin": 4.0, "all methods": {"on_each_member's_sign": {"agree": 2, "disagree": 0}, "on_each_pair's_order": {"agree": 1, "disagree": 0}}, "PBE0-D3(BJ) against ωB97M-V": {"on_each_member's_sign": {"agree": 2, "disagree": 0}, "on_each_pair's_order": {"agree": 1, "disagree": 0}, "mean_difference": 6.75, "mean_absolute_difference_as_percent_of_the_mean_size": 17.9, "mean_absolute_difference_in_changes_between_members_as_percent_of_their_mean_size": 4.3}, "r²SCAN-D4 against ωB97M-V": {"on_each_member's_sign": {"agree": 2, "disagree": 0}, "on_each_pair's_order": {"agree": 1, "disagree": 0}, "mean_difference": -4.4, "mean_absolute_difference_as_percent_of_the_mean_size": 11.6, "mean_absolute_difference_in_changes_between_members_as_percent_of_their_mean_size": 5.7}, "LC-ωPBE-D3(BJ) against ωB97M-V": {"on_each_member's_sign": {"agree": 2, "disagree": 0}, "on_each_pair's_order": {"agree": 1, "disagree": 0}, "mean_difference": 3.95, "mean_absolute_difference_as_percent_of_the_mean_size": 10.4, "mean_absolute_difference_in_changes_between_members_as_percent_of_their_mean_size": 1.4}, "CCSD(T) against ωB97M-V": {"on_each_member's_sign": {"agree": 2, "disagree": 0}, "on_each_pair's_order": {"agree": 1, "disagree": 0}, "mean_difference": 2.45, "mean_absolute_difference_as_percent_of_the_mean_size": 6.5, "mean_absolute_difference_in_changes_between_members_as_percent_of_their_mean_size": 12.9}, "ωB97M-V in C-PCM against ωB97M-V": {"on_each_member's_sign": {"agree": 2, "disagree": 0}, "on_each_pair's_order": {"agree": 1, "disagree": 0}, "mean_difference": -7.3, "mean_absolute_difference_as_percent_of_the_mean_size": 19.3, "mean_absolute_difference_in_changes_between_members_as_percent_of_their_mean_size": 0.0}}}]}